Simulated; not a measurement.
{"what": "The passage of one Ta atom through hexagonal bilayer SiO₂ with no defect.", "series": ["Metals through hexagonal bilayer SiO₂ with no defect (the metal changes)", "Ta through openings in hexagonal bilayer SiO₂ (the opening changes)", "Ta through sheets with no defect (the sheet changes)"], "method": "Plane-wave PAW DFT in our DFT code, with a smooth cutoff about 540 eV, Gaussian smearing of 0.01 eV, a dipole correction and a search for lower electronic states at each minimum and top. Structures, and every value that names no other method, are from r²SCAN+rVV10 on Γ alone, at its own lattice constant. The values of HSE06+rVV10, rev-vdW-DF2, RPBE are single points at those structures, and not their own minima or saddles. HSE06's rVV10 has our DFT code's own fitted damping. RPBE has no dispersion. The periodic cell is neutral, with one guest, and the sheet free-standing, with no substrate, metal film or field. Energies are static, with no zero-point or thermal terms, and with collinear spin and no spin–orbit coupling.", "search": "The learned potential PET-MAD-S 1.6 proposed the structures: it dropped the atom on up to ten spots of each face (or of one, where they're alike) and put it at 16 random places in the sheet, all within 3.2 Å of the cell's middle, and relaxed 9 ways through, of which 3 had their minima relaxed in DFT. The minima and tops given here were then relaxed in r²SCAN+rVV10, with every atom free and the cell fixed, the tops by a climbing elastic band. The atom was also dropped on any of the usual sites that those lacked in r²SCAN+rVV10 itself. The path is the lowest over all those hops, which may be joined through copies by symmetry. Hops that looked far lower than the highest weren't climbed. No path was tried on which the atom stays behind in place of one of the sheet's, so a lower route may exist.", "lab_check": "The barriers are unchecked, as we found no measured one for a metal's passage through a known opening. Against related measurements, mostly on supported sheets or bulk crystals, r²SCAN+rVV10 missed two of our marks. Taking a top under the free atom's energy plus 0.3 eV as passable, it gave 4 of 5 reported outcomes (3 of them inferred with DFT's help), but not the only one that was blocked, Au at bilayer silica. For K on graphene it gave a binding 46% (0.46 eV) stronger, and a height just over 7% lower, than those on graphite, against marks of 25% and 7%. It met our marks on 6 bond lengths in graphene's holes (1.2% off on average; 4 are EXAFS fits of N-doped carbon powders) and on adatoms' sites and magnetism (5 of 6 right, but not Co's site).", "known_errors": "The search can miss a lower path or minimum. A second one, with other random starts and twice the effort, moved 5 of 58 random cases' barriers by over 0.1 eV: one down by 0.4 eV (53%), and four up by 8 to 14%. Another learned potential led DFT to a barrier over 0.1 eV lower in 2 of 27 (by 4 to 5%), and to such a deeper minimum in 1 of 28 (by 7% of its binding). Cells about twice as large moved 10 barriers by 0.05 eV on average (1.5% of their mean, but 45% of the smallest), and their binding energies by up to 7%, though the cases that depend most on the k-mesh weren't among them. In 4 cases VASP, on the same structures, differed by up to 0.02 eV in the barrier (at most 8%) and up to 0.13 eV in the binding energy (29% of that one).", "definitions": "A minimum counts if the guest has pulled none of the sheet's atoms from its place, or else only where no other was found. A landing is the lowest such one that an atom dropped from that side relaxed into, which can lie within the sheet, or at which the proposed paths stopped at over 2.6 Å from the middle on that side, if the way from there has the same top. A barrier is the path's top over that landing, so it leaves out the energy to get away again afterwards. The binding energy is the free atom's and the empty sheet's, less that of the deepest minimum that counts, which needn't lie on the path. A height is over the sheet's middle plane, as that lies about the atom. The solid metal is bcc Ta.", "doubts": ["Some of these results are doubtful; see the notes after them."], "empty_sheet": {"cell": "Si28O56", "unstrained_lattice_constant_A": 5.262, "faces_are_alike": true, "widest_straight_channel_radius_to_the_nuclei_A": 2.62, "cell_moment_muB": {"r²SCAN+rVV10": 0.0, "HSE06+rVV10": 0.0, "rev-vdW-DF2": 0.0, "RPBE": 0.0}, "highest_filled_and_lowest_empty_level_from_the_upper_vacuum_eV": {"r²SCAN+rVV10": [-8.43, -2.34], "HSE06+rVV10": [-9.31, -2.25]}}, "free_atom_moment_muB": {"r²SCAN+rVV10": 3.0, "HSE06+rVV10": 3.0, "rev-vdW-DF2": 3.0, "RPBE": 3.0}, "outcome": "A trap lies on the path, out of which the atom has to climb about 2.4 eV in r²SCAN+rVV10, more than the barrier from above. In r²SCAN+rVV10 the cell's moment is 3 μB at the upper landing and 5 at the top, so the barrier assumes that the spin changes freely on the way. In its deepest minimum the guest has opened a bond of the sheet, and pushed one O 2.0 Å from its site. That minimum still counts, as each atom keeps at least half of its bonds.", "energies": {"barrier_from_above_eV": {"r²SCAN+rVV10": 0.72, "HSE06+rVV10": 0.86, "rev-vdW-DF2": 0.93, "RPBE": 1.28}, "binding_energy_eV": {"r²SCAN+rVV10": 2.0, "HSE06+rVV10": 1.82, "rev-vdW-DF2": 2.11, "RPBE": 1.48}, "top_over_the_free_atom_eV": {"r²SCAN+rVV10": 0.42, "HSE06+rVV10": 0.61, "rev-vdW-DF2": 0.72, "RPBE": 1.51}, "top_over_the_deepest_minimum_eV": {"r²SCAN+rVV10": 2.42, "HSE06+rVV10": 2.42, "rev-vdW-DF2": 2.83, "RPBE": 2.99}, "deepest_minimum_over_the_solid_metal_eV": {"r²SCAN+rVV10": 6.3}, "top_over_the_solid_metal_eV": {"r²SCAN+rVV10": 8.72}}, "agreement": {"barrier_from_above": "The 4 functionals span 0.56 eV (78% of r²SCAN+rVV10's value), and agree on the sign.", "binding_energy": "The 4 functionals span 0.63 eV (31% of r²SCAN+rVV10's value), and agree on the sign.", "top_over_the_free_atom": "The 4 functionals span 1.09 eV (260% of r²SCAN+rVV10's value), and agree on the sign."}, "landing_from_above": {"height_A": 4.57, "nearest_neighbours_A": {"O": [2.38]}, "guest_hirshfeld_moment_muB": 2.84, "guest_bader_charge_e": 0.1, "largest_move_of_a_sheet_atom_A": 0.06, "cell_moment_muB": {"r²SCAN+rVV10": 3.0, "HSE06+rVV10": 3.0, "rev-vdW-DF2": 3.0, "RPBE": 3.0}, "highest_filled_and_lowest_empty_level_from_the_upper_vacuum_eV": {"r²SCAN+rVV10": [-4.18, -2.88], "HSE06+rVV10": [-4.35, -2.58]}}, "deepest_minimum": {"height_A": 2.55, "nearest_neighbours_A": {"O": [1.95, 1.95], "Si": [2.61, 2.63]}, "guest_hirshfeld_moment_muB": 2.04, "guest_bader_charge_e": 1.46, "sheet_bonds_opened": ["O–Si from 1.61 to 2.78 Å", "O–Si from 1.61 to 2.76 Å"], "sheet_bonds_made": ["Si–Si from 3.04 to 2.41 Å"], "largest_move_of_a_sheet_atom_A": 2.01, "cell_moment_muB": {"r²SCAN+rVV10": 3.0, "HSE06+rVV10": 3.0, "rev-vdW-DF2": 3.0, "RPBE": 3.0}, "highest_filled_and_lowest_empty_level_from_the_upper_vacuum_eV": {"r²SCAN+rVV10": [-5.61, -4.21], "HSE06+rVV10": [-6.09, -4.02]}}, "top_of_the_path": {"height_A": 1.23, "nearest_neighbours_A": {"O": [2.34], "Si": [2.91, 2.92]}, "guest_hirshfeld_moment_muB": 3.68, "guest_bader_charge_e": 0.34, "largest_move_of_a_sheet_atom_A": 0.31, "cell_moment_muB": {"r²SCAN+rVV10": 5.0, "HSE06+rVV10": 5.0, "rev-vdW-DF2": 5.0, "RPBE": 5.0}, "highest_filled_and_lowest_empty_level_from_the_upper_vacuum_eV": {"r²SCAN+rVV10": [-3.88, -2.8], "HSE06+rVV10": [-4.42, -2.79]}, "energy_of_bending_the_sheet_alone_eV": 0.58}, "path": {"about": "From above to below, in r²SCAN+rVV10. Energies count from the landing from above, and the images' include the smearing's entropy.", "steps": [{"minimum_eV": 0.0, "height_A": 4.57, "nearest_neighbours_A": {"O": [2.38]}}, {"hop": "climbed", "top_eV": 0.43, "images_height_A": [4.57, 4.51, 4.38, 3.78, 3.01, 2.48, 2.23], "images_eV": [0.0, 0.02, 0.08, 0.22, 0.43, 0.21, 0.04], "images_cell_moment_muB": [3.0, 3.0, 3.0, 3.0, 3.0, 3.0, 3.0]}, {"minimum_eV": 0.04, "height_A": 2.23, "nearest_neighbours_A": {"O": [2.39, 2.39, 2.4, 2.41], "Si": [3.02, 3.03]}}, {"hop": "climbed", "top_eV": 0.05, "images_height_A": [2.23, 2.6, 2.44, 2.55, 2.56, 1.55], "images_eV": [0.04, -1.5, 0.05, -1.09, -1.5, -1.32], "images_cell_moment_muB": [3.0, 3.0, 3.0, 1.0, 1.0, 1.0], "its_dips_relaxed": [{"minimum_eV": -1.71, "height_A": 2.55, "nearest_neighbours_A": {"O": [1.95, 1.95], "Si": [2.61, 2.63]}}, {"minimum_eV": -1.71, "height_A": 2.55, "nearest_neighbours_A": {"O": [1.95, 1.95], "Si": [2.61, 2.63]}}]}, {"minimum_eV": -1.32, "height_A": 1.55, "nearest_neighbours_A": {"O": [1.96, 1.96, 2.38, 2.41], "Si": [2.44, 2.46]}}, {"hop": "a copy of another by symmetry", "top_eV": 0.72, "images_height_A": [1.55, 2.18, 2.6, 2.64, 2.53, 2.19, 2.21, 2.12, 1.23, -0.0], "images_eV": [-1.32, -1.47, -1.5, -1.21, -0.94, -0.44, -0.51, 0.11, 0.72, 0.32], "images_cell_moment_muB": [1.0, 1.0, 3.0, 3.0, 3.0, 3.0, 3.0, 3.0, 5.0, 5.0], "its_dips_relaxed": [{"minimum_eV": -1.32, "height_A": 2.61, "nearest_neighbours_A": {"O": [1.91, 2.48], "Si": [2.49]}}, {"minimum_eV": -1.71, "height_A": 2.54, "nearest_neighbours_A": {"O": [1.95, 1.95], "Si": [2.61, 2.63]}}]}, {"minimum_eV": 0.32, "height_A": -0.0, "nearest_neighbours_A": {"O": [2.64, 2.67]}}, {"hop": "climbed", "top_eV": 0.72, "images_height_A": [0.0, -1.23, -2.12, -2.21, -2.19, -2.53, -2.64, -2.6, -2.18, -1.55], "images_eV": [0.32, 0.72, 0.11, -0.51, -0.44, -0.94, -1.21, -1.5, -1.47, -1.32], "images_cell_moment_muB": [5.0, 5.0, 3.0, 3.0, 3.0, 3.0, 3.0, 3.0, 1.0, 1.0], "its_dips_relaxed": [{"minimum_eV": -1.32, "height_A": -2.61, "nearest_neighbours_A": {"O": [1.91, 2.48], "Si": [2.49]}}, {"minimum_eV": -1.71, "height_A": -2.54, "nearest_neighbours_A": {"O": [1.95, 1.95], "Si": [2.61, 2.63]}}]}, {"minimum_eV": -1.32, "height_A": -1.55, "nearest_neighbours_A": {"O": [1.96, 1.96, 2.38, 2.41], "Si": [2.44, 2.46]}}, {"hop": "climbed", "top_eV": 0.28, "images_height_A": [-1.55, -2.23, -2.57, -2.62, -2.55, -2.27, -2.33, -2.23], "images_eV": [-1.32, -1.49, -1.36, -1.15, -0.91, -0.59, 0.28, 0.04], "images_cell_moment_muB": [1.0, 1.0, 1.0, 1.0, 1.0, 3.0, 3.0, 3.0], "its_dips_relaxed": [{"minimum_eV": -1.71, "height_A": -2.55, "nearest_neighbours_A": {"O": [1.95, 1.95], "Si": [2.61, 2.63]}}]}, {"minimum_eV": 0.04, "height_A": -2.23, "nearest_neighbours_A": {"O": [2.39, 2.39, 2.4, 2.41], "Si": [3.02, 3.03]}}, {"hop": "a copy of another by symmetry", "top_eV": 0.43, "images_height_A": [-2.23, -2.48, -3.01, -3.78, -4.38, -4.51, -4.57], "images_eV": [0.04, 0.21, 0.43, 0.22, 0.08, 0.02, 0.0], "images_cell_moment_muB": [3.0, 3.0, 3.0, 3.0, 3.0, 3.0, 3.0]}, {"minimum_eV": 0.0, "height_A": -4.57, "nearest_neighbours_A": {"O": [2.38]}}], "higher_paths_tops_eV": [0.82, 0.82]}, "structures": {"about": "Cartesian positions in Å, from r²SCAN+rVV10, of the guest and of 24 of the sheet's atoms about its way.", "cell": [[13.155, 4.557, 0.0], [-10.524, 9.114, 0.0], [0.0, 0.0, 18.0]], "empty": ["Si 0.00 3.04 1.61", "O 0.00 3.04 0.00", "Si 0.00 3.04 -1.61", "Si 2.63 1.52 1.61", "O 2.63 1.52 0.00", "Si 2.63 1.52 -1.61", "O 1.32 2.29 2.15", "O 1.31 2.26 -2.15", "O 2.62 0.00 2.15", "O 2.65 0.00 -2.15", "O -1.31 2.27 2.15", "O -1.32 2.29 -2.15", "Si 0.00 -3.04 1.61", "O 0.00 -3.04 0.00", "Si 0.00 -3.04 -1.61", "O -1.31 -2.27 2.15", "O -1.32 -2.29 -2.15", "O -2.64 0.00 2.15", "O -2.62 0.00 -2.15", "Si 2.63 -1.52 1.61", "O 2.63 -1.52 0.00", "Si 2.63 -1.52 -1.61", "O 1.32 -2.29 2.15", "O 1.31 -2.26 -2.15"], "landing_from_above": ["Ta 2.66 0.00 4.59", "Si -0.02 3.04 1.61", "O -0.01 3.04 0.00", "Si 0.00 3.04 -1.61", "Si 2.63 1.54 1.62", "O 2.63 1.47 0.01", "Si 2.63 1.51 -1.60", "O 1.29 2.27 2.14", "O 1.32 2.29 -2.13", "O 2.65 0.00 2.20", "O 2.62 0.00 -2.16", "O -1.33 2.29 2.15", "O -1.31 2.27 -2.15", "Si -0.01 -3.05 1.61", "O -0.02 -3.05 0.00", "Si -0.01 -3.04 -1.61", "O -1.33 -2.30 2.15", "O -1.31 -2.27 -2.15", "O -2.61 0.00 2.15", "O -2.64 0.00 -2.15", "Si 2.63 -1.54 1.62", "O 2.64 -1.47 0.01", "Si 2.63 -1.51 -1.60", "O 1.30 -2.28 2.13", "O 1.32 -2.29 -2.13"], "deepest_minimum": ["Ta -0.59 1.05 2.57", "Si -0.59 3.43 1.45", "O 0.21 3.17 0.06", "Si 0.03 3.08 -1.55", "Si 2.70 1.36 1.67", "O 2.58 1.47 0.07", "Si 2.61 1.49 -1.55", "O 1.27 1.60 2.40", "O 1.32 2.28 -2.11", "O 3.10 -0.16 2.07", "O 2.61 -0.02 -2.11", "O -2.18 3.74 1.08", "O -1.31 2.29 -1.97", "Si 0.10 -3.13 1.56", "O 0.12 -3.09 -0.05", "Si 0.04 -3.07 -1.66", "O -1.40 -2.80 2.06", "O -1.29 -2.30 -2.12", "O -1.95 -0.32 2.38", "O -2.58 -0.02 -2.13", "Si 2.68 -1.62 1.57", "O 2.63 -1.63 -0.04", "Si 2.64 -1.56 -1.65", "O 1.20 -2.05 2.11", "O 1.34 -2.32 -2.23"], "top_of_the_path": ["Ta 0.15 0.01 1.23", "Si 0.01 3.09 1.60", "O 0.00 3.18 0.00", "Si 0.01 3.07 -1.61", "Si 2.58 1.57 1.56", "O 2.76 1.61 -0.03", "Si 2.65 1.53 -1.64", "O 1.45 2.57 2.17", "O 1.33 2.30 -2.14", "O 2.33 0.00 2.08", "O 2.63 0.00 -2.14", "O -1.26 2.22 2.17", "O -1.31 2.29 -2.12", "Si 0.02 -3.10 1.61", "O 0.00 -3.18 0.00", "Si 0.02 -3.07 -1.60", "O -1.25 -2.23 2.17", "O -1.30 -2.30 -2.12", "O -2.70 0.01 2.15", "O -2.61 0.00 -2.11", "Si 2.59 -1.56 1.56", "O 2.77 -1.60 -0.03", "Si 2.65 -1.53 -1.64", "O 1.45 -2.56 2.17", "O 1.33 -2.30 -2.13"]}, "notes_on_the_results": {"doubts": ["Another proposed path gave no reliable top, and could be lower."]}, "run_times": ["relaxation with r²SCAN+rVV10 in our DFT code (12 atoms): 12 s on 8 vCPUs (AMD EPYC).", "starting structures, relaxed by the learned potential PET-MAD-S 1.6 (84 atoms): 62 s on 4 vCPUs (AMD EPYC).", "r²SCAN+rVV10 relaxations in our DFT code, with searches for lower electronic states, 21 runs (84 to 85 atoms): 29 to 859 s each on 16 vCPUs (AMD EPYC, Intel Xeon).", "a search for resting places and paths, by the learned potential PET-MAD-S 1.6 (85 atoms): 7,758 s on 8 vCPUs (AMD EPYC).", "r²SCAN+rVV10 climbing elastic band in our DFT code, with a search for lower electronic states at its top, 13 runs (85 atoms): 982 to 4,524 s each on 16 vCPUs (AMD EPYC, Intel Xeon).", "single points in our DFT code, with searches for lower electronic states, by r²SCAN+rVV10, rev-vdW-DF2, RPBE, 5 runs (1 to 85 atoms): 60 to 466 s each on 16 vCPUs (AMD EPYC).", "HSE06+rVV10 single point in our DFT code, started from r²SCAN+rVV10's, with searches for lower electronic states, 4 runs (84 to 85 atoms): 18 to 39 s each on one H200.", "single points in our DFT code, with searches for lower electronic states, by r²SCAN+rVV10 (84 atoms): 38 s on 16 vCPUs (AMD EPYC).", "HSE06+rVV10 single point in our DFT code, started from r²SCAN+rVV10's, with searches for lower electronic states (1 atoms): 27 s on one H100.", "r²SCAN+rVV10 relaxation of the solid metal in our DFT code (1 atoms): 10 s on 8 vCPUs (AMD EPYC)."]}